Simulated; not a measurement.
{"formula": "Ta2FeSi2", "space_group": "C2/m", "property": "altermagnetism and spin splitting", "method": {"name": "r²SCAN", "program": "dft", "known_error": "Its classing of a given order agreed with a second analysis for all 137 antiferromagnets in our tests, so it is as sure as the calculated order and structure."}, "notes": ["In the calculated order, spins are opposed in all of the Fe–Fe pairs at 2.78 Å and in none at 3.73 Å. The real crystal's pattern can be another.", "The values leave out spin–orbit coupling.", "The remaining notes are on the crystal's structure and ground state.", "r²SCAN puts the magnetic metals Cr, Fe and Co too low in energy beside many of their compounds, so one that has been made can seem unstable, most of all where that element is among its competing phases."], "caution": "The crystal's structure or ground state is in some doubt; see the notes after the results.", "values": {"is_altermagnet": false, "largest_spin_moment_within_a_sphere_μB": 0.77}, "structure": {"cell": {"a": 9.536, "b": 3.73, "c": 9.004, "beta": 118.88}, "sites": [["Ta", "4i", 0.0084, 0, 0.1768], ["Ta", "4i", 0.1899, 0, 0.6003], ["Fe", "4i", 0.2788, 0, 0.1259], ["Si", "4i", 0.3565, 0, 0.9273], ["Si", "4i", 0.4848, 0, 0.6225]], "relaxed_in": "r²SCAN", "starting_structure": "a calculated one from the Alexandria database"}, "ground_state": {"method": "r²SCAN", "program": "dft", "energy_above_hull_meV_per_atom": 56, "magnetic_order": "antiferromagnetic"}, "notes_on_the_results": {"notes": ["It isn't an altermagnet, since a translation takes one spin's atoms to the other's, which makes the two spins' bands the same at every k-point. None of the orders that were searched is one.", "The remaining notes are on the crystal's structure and ground state.", "DFT often gives a metal weak moments that the real one lacks, so this one's may not be real."]}}